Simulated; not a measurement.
{"formula": "Zn3(BO3)2", "space_group": "P-1", "property": "infrared spectrum", "method": {"name": "r²SCAN, from the harmonic vibrations at Γ and the Born charges", "program": "dft", "known_error": "In our tests of r²SCAN on 200 measured infrared and Raman lines of 41 crystals, half of the frequencies were within 1.6% and nine in ten within 7%, soft ones worst, but no intensity was compared with a measurement."}, "notes": ["By symmetry, the optical modes are 66Ag, seen in Raman spectra alone; and 63Au, seen in infrared spectra alone.", "Only a few kinds of bond are examined in naming a mode's motion, so it may also stretch others.", "The lines are at their harmonic, transverse frequencies. Stability away from Γ wasn't calculated. Intensities are areas, averaged over directions and for a mole of the formula as it's written. A relative one has the largest as 100, and is null where symmetry forbids the line. Only the main shares of the kinetic energy are given.", "The remaining notes are on the crystal's structure and ground state.", "The gap in r²SCAN is typically 20 to 30% too narrow, by our tests."], "caution": "Some of these results are doubtful; see the notes after them.", "values": {"infrared_active_lines": 63, "strongest_line_cm-1": 1247, "its_intensity_km_per_mol": 2124, "total_intensity_km_per_mol": 7475, "highest_polar_longitudinal_frequency_cm-1": 1397, "lines": [{"frequency_cm-1": 49, "symmetry": "Ag", "relative_intensity": null, "raman_active": true, "kinetic_energy": "Zn 78%, O 19%"}, {"frequency_cm-1": 66, "symmetry": "Au", "relative_intensity": 0, "raman_active": false, "kinetic_energy": "Zn 81%, O 18%"}, {"frequency_cm-1": 72, "symmetry": "Ag", "relative_intensity": null, "raman_active": true, "kinetic_energy": "Zn 76%, O 22%"}, {"frequency_cm-1": 82, "symmetry": "Ag", "relative_intensity": null, "raman_active": true, "kinetic_energy": "Zn 68%, O 27%"}, {"frequency_cm-1": 84, "symmetry": "Ag", "relative_intensity": null, "raman_active": true, "kinetic_energy": "Zn 75%, O 21%"}, {"frequency_cm-1": 86, "symmetry": "Au", "relative_intensity": 0, "raman_active": false, "kinetic_energy": "Zn 79%, O 19%"}, {"frequency_cm-1": 93, "symmetry": "Ag", "relative_intensity": null, "raman_active": true, "kinetic_energy": "Zn 69%, O 28%"}, {"frequency_cm-1": 96, "symmetry": "Au", "relative_intensity": 0, "raman_active": false, "kinetic_energy": "Zn 70%, O 26%"}, {"frequency_cm-1": 97, "symmetry": "Ag", "relative_intensity": null, "raman_active": true, "kinetic_energy": "Zn 74%, O 24%"}, {"frequency_cm-1": 106, "symmetry": "Au", "relative_intensity": 0, "raman_active": false, "kinetic_energy": "Zn 64%, O 32%"}, {"frequency_cm-1": 107, "symmetry": "Ag", "relative_intensity": null, "raman_active": true, "kinetic_energy": "Zn 70%, O 27%"}, {"frequency_cm-1": 110, "symmetry": "Au", "relative_intensity": 0, "raman_active": false, "kinetic_energy": "Zn 76%, O 22%"}, {"frequency_cm-1": 116, "symmetry": "Ag", "relative_intensity": null, "raman_active": true, "kinetic_energy": "Zn 77%, O 20%"}, {"frequency_cm-1": 119, "symmetry": "Au", "relative_intensity": 0, "raman_active": false, "kinetic_energy": "Zn 67%, O 30%"}, {"frequency_cm-1": 121, "symmetry": "Ag", "relative_intensity": null, "raman_active": true, "kinetic_energy": "Zn 80%, O 18%"}, {"frequency_cm-1": 127, "symmetry": "Au", "relative_intensity": 0, "raman_active": false, "kinetic_energy": "O 47%, Zn 47%"}, {"frequency_cm-1": 131, "symmetry": "Ag", "relative_intensity": null, "raman_active": true, "kinetic_energy": "Zn 61%, O 34%"}, {"frequency_cm-1": 132, "symmetry": "Au", "relative_intensity": 0, "raman_active": false, "kinetic_energy": "Zn 66%, O 29%"}, {"frequency_cm-1": 134, "symmetry": "Ag", "relative_intensity": null, "raman_active": true, "kinetic_energy": "Zn 55%, O 41%"}, {"frequency_cm-1": 137, "symmetry": "Au", "relative_intensity": 3, "raman_active": false, "kinetic_energy": "Zn 54%, O 40%"}, {"frequency_cm-1": 142, "symmetry": "Ag", "relative_intensity": null, "raman_active": true, "kinetic_energy": "Zn 53%, O 41%"}, {"frequency_cm-1": 142, "symmetry": "Au", "relative_intensity": 0, "raman_active": false, "kinetic_energy": "Zn 49%, O 48%"}, {"frequency_cm-1": 143, "symmetry": "Ag", "relative_intensity": null, "raman_active": true, "kinetic_energy": "Zn 62%, O 35%"}, {"frequency_cm-1": 149, "symmetry": "Au", "relative_intensity": 0, "raman_active": false, "kinetic_energy": "O 58%, Zn 37%"}, {"frequency_cm-1": 157, "symmetry": "Ag", "relative_intensity": null, "raman_active": true, "kinetic_energy": "O 54%, Zn 38%"}, {"frequency_cm-1": 159, "symmetry": "Au", "relative_intensity": 2, "raman_active": false, "kinetic_energy": "O 59%, Zn 36%"}, {"frequency_cm-1": 160, "symmetry": "Ag", "relative_intensity": null, "raman_active": true, "kinetic_energy": "Zn 48%, O 47%"}, {"frequency_cm-1": 160, "symmetry": "Au", "relative_intensity": 3, "raman_active": false, "kinetic_energy": "Zn 63%, O 34%"}, {"frequency_cm-1": 167, "symmetry": "Au", "relative_intensity": 2, "raman_active": false, "kinetic_energy": "Zn 57%, O 40%"}, {"frequency_cm-1": 174, "symmetry": "Ag", "relative_intensity": null, "raman_active": true, "kinetic_energy": "O 73%, Zn 22%"}, {"frequency_cm-1": 176, "symmetry": "Au", "relative_intensity": 0, "raman_active": false, "kinetic_energy": "Zn 49%, O 46%"}, {"frequency_cm-1": 179, "symmetry": "Ag", "relative_intensity": null, "raman_active": true, "kinetic_energy": "Zn 51%, O 43%"}, {"frequency_cm-1": 185, "symmetry": "Au", "relative_intensity": 1, "raman_active": false, "kinetic_energy": "O 56%, Zn 38%"}, {"frequency_cm-1": 185, "symmetry": "Ag", "relative_intensity": null, "raman_active": true, "kinetic_energy": "Zn 58%, O 37%"}, {"frequency_cm-1": 194, "symmetry": "Au", "relative_intensity": 0, "raman_active": false, "kinetic_energy": "Zn 57%, O 40%"}, {"frequency_cm-1": 198, "symmetry": "Ag", "relative_intensity": null, "raman_active": true, "kinetic_energy": "O 63%, Zn 32%"}, {"frequency_cm-1": 201, "symmetry": "Ag", "relative_intensity": null, "raman_active": true, "kinetic_energy": "O 51%, Zn 46%"}, {"frequency_cm-1": 204, "symmetry": "Ag", "relative_intensity": null, "raman_active": true, "kinetic_energy": "O 69%, Zn 28%"}, {"frequency_cm-1": 204, "symmetry": "Au", "relative_intensity": 0, "raman_active": false, "kinetic_energy": "Zn 59%, O 40%"}, {"frequency_cm-1": 212, "symmetry": "Au", "relative_intensity": 0, "raman_active": false, "kinetic_energy": "O 46%, Zn 46%"}, {"frequency_cm-1": 219, "symmetry": "Ag", "relative_intensity": null, "raman_active": true, "kinetic_energy": "Zn 65%, O 33%"}, {"frequency_cm-1": 227, "symmetry": "Ag", "relative_intensity": null, "raman_active": true, "kinetic_energy": "O 48%, Zn 45%"}, {"frequency_cm-1": 230, "symmetry": "Au", "relative_intensity": 1, "raman_active": false, "kinetic_energy": "O 52%, Zn 47%"}, {"frequency_cm-1": 239, "symmetry": "Au", "relative_intensity": 1, "raman_active": false, "kinetic_energy": "O 52%, Zn 45%"}, {"frequency_cm-1": 240, "symmetry": "Ag", "relative_intensity": null, "raman_active": true, "kinetic_energy": "Zn 55%, O 42%"}, {"frequency_cm-1": 246, "symmetry": "Ag", "relative_intensity": null, "raman_active": true, "kinetic_energy": "O 49%, Zn 43%"}, {"frequency_cm-1": 251, "symmetry": "Au", "relative_intensity": 1, "raman_active": false, "kinetic_energy": "Zn 70%, O 27%"}, {"frequency_cm-1": 252, "symmetry": "Ag", "relative_intensity": null, "raman_active": true, "kinetic_energy": "Zn 69%, O 28%"}, {"frequency_cm-1": 259, "symmetry": "Au", "relative_intensity": 0, "raman_active": false, "kinetic_energy": "Zn 59%, O 37%"}, {"frequency_cm-1": 265, "symmetry": "Ag", "relative_intensity": null, "raman_active": true, "kinetic_energy": "O 60%, Zn 38%"}, {"frequency_cm-1": 267, "symmetry": "Au", "relative_intensity": 4, "raman_active": false, "kinetic_energy": "O 60%, Zn 36%"}, {"frequency_cm-1": 276, "symmetry": "Ag", "relative_intensity": null, "raman_active": true, "kinetic_energy": "O 63%, Zn 29%"}, {"frequency_cm-1": 282, "symmetry": "Au", "relative_intensity": 3, "raman_active": false, "kinetic_energy": "O 71%, Zn 25%"}, {"frequency_cm-1": 300, "symmetry": "Au", "relative_intensity": 3, "raman_active": false, "kinetic_energy": "O 81%, Zn 16%"}, {"frequency_cm-1": 311, "symmetry": "Ag", "relative_intensity": null, "raman_active": true, "kinetic_energy": "O 73%, Zn 25%"}, {"frequency_cm-1": 317, "symmetry": "Ag", "relative_intensity": null, "raman_active": true, "kinetic_energy": "O 75%, Zn 23%"}, {"frequency_cm-1": 327, "symmetry": "Au", "relative_intensity": 2, "raman_active": false, "kinetic_energy": "O 70%, Zn 27%"}, {"frequency_cm-1": 359, "symmetry": "Ag", "relative_intensity": null, "raman_active": true, "kinetic_energy": "O 72%, Zn 17%", "motion": "stretches Zn–O"}, {"frequency_cm-1": 370, "symmetry": "Au", "relative_intensity": 8, "raman_active": false, "kinetic_energy": "O 71%, Zn 17%", "motion": "stretches Zn–O"}, {"frequency_cm-1": 374, "symmetry": "Ag", "relative_intensity": null, "raman_active": true, "kinetic_energy": "O 70%, Zn 19%", "motion": "shifts BO₃ groups"}, {"frequency_cm-1": 384, "symmetry": "Au", "relative_intensity": 13, "raman_active": false, "kinetic_energy": "O 65%, Zn 21%", "motion": "shifts BO₃ groups"}, {"frequency_cm-1": 387, "symmetry": "Au", "relative_intensity": 5, "raman_active": false, "kinetic_energy": "O 69%, Zn 17%", "motion": "stretches Zn–O"}, {"frequency_cm-1": 399, "symmetry": "Ag", "relative_intensity": null, "raman_active": true, "kinetic_energy": "O 70%, Zn 16%", "motion": "shifts BO₃ groups"}, {"frequency_cm-1": 399, "symmetry": "Au", "relative_intensity": 3, "raman_active": false, "kinetic_energy": "O 71%, Zn 16%", "motion": "shifts BO₃ groups"}, {"frequency_cm-1": 405, "symmetry": "Ag", "relative_intensity": null, "raman_active": true, "kinetic_energy": "O 73%", "motion": "stretches Zn–O"}, {"frequency_cm-1": 412, "symmetry": "Au", "relative_intensity": 5, "raman_active": false, "kinetic_energy": "O 71%, Zn 18%", "motion": "stretches Zn–O"}, {"frequency_cm-1": 422, "symmetry": "Ag", "relative_intensity": null, "raman_active": true, "kinetic_energy": "O 73%, B 16%", "motion": "shifts BO₃ groups"}, {"frequency_cm-1": 424, "symmetry": "Ag", "relative_intensity": null, "raman_active": true, "kinetic_energy": "O 68%, Zn 16%, B 16%", "motion": "shifts BO₃ groups"}, {"frequency_cm-1": 425, "symmetry": "Au", "relative_intensity": 2, "raman_active": false, "kinetic_energy": "O 74%", "motion": "stretches Zn–O"}, {"frequency_cm-1": 431, "symmetry": "Ag", "relative_intensity": null, "raman_active": true, "kinetic_energy": "O 70%, Zn 19%", "motion": "stretches Zn–O"}, {"frequency_cm-1": 432, "symmetry": "Au", "relative_intensity": 3, "raman_active": false, "kinetic_energy": "O 72%", "motion": "stretches Zn–O"}, {"frequency_cm-1": 439, "symmetry": "Au", "relative_intensity": 1, "raman_active": false, "kinetic_energy": "O 77%", "motion": "turns BO₃ groups"}, {"frequency_cm-1": 439, "symmetry": "Ag", "relative_intensity": null, "raman_active": true, "kinetic_energy": "O 78%", "motion": "stretches Zn–O"}, {"frequency_cm-1": 444, "symmetry": "Ag", "relative_intensity": null, "raman_active": true, "kinetic_energy": "O 73%, B 15%", "motion": "stretches Zn–O"}, {"frequency_cm-1": 447, "symmetry": "Au", "relative_intensity": 1, "raman_active": false, "kinetic_energy": "O 75%", "motion": "stretches Zn–O"}, {"frequency_cm-1": 451, "symmetry": "Ag", "relative_intensity": null, "raman_active": true, "kinetic_energy": "O 74%, B 16%", "motion": "stretches Zn–O"}, {"frequency_cm-1": 462, "symmetry": "Au", "relative_intensity": 1, "raman_active": false, "kinetic_energy": "O 74%", "motion": "stretches Zn–O"}, {"frequency_cm-1": 469, "symmetry": "Au", "relative_intensity": 2, "raman_active": false, "kinetic_energy": "O 73%", "motion": "stretches Zn–O"}, {"frequency_cm-1": 472, "symmetry": "Ag", "relative_intensity": null, "raman_active": true, "kinetic_energy": "O 74%", "motion": "turns BO₃ groups"}, {"frequency_cm-1": 486, "symmetry": "Au", "relative_intensity": 0, "raman_active": false, "kinetic_energy": "O 80%, B 15%", "motion": "turns BO₃ groups"}, {"frequency_cm-1": 488, "symmetry": "Ag", "relative_intensity": null, "raman_active": true, "kinetic_energy": "O 77%, B 16%", "motion": "turns BO₃ groups"}, {"frequency_cm-1": 620, "symmetry": "Au", "relative_intensity": 0, "raman_active": false, "kinetic_energy": "O 83%, B 15%", "motion": "bends BO₃ groups"}, {"frequency_cm-1": 621, "symmetry": "Ag", "relative_intensity": null, "raman_active": true, "kinetic_energy": "O 85%", "motion": "bends BO₃ groups"}, {"frequency_cm-1": 627, "symmetry": "Au", "relative_intensity": 0, "raman_active": false, "kinetic_energy": "O 90%", "motion": "bends BO₃ groups"}, {"frequency_cm-1": 631, "symmetry": "Ag", "relative_intensity": null, "raman_active": true, "kinetic_energy": "O 89%", "motion": "bends BO₃ groups"}, {"frequency_cm-1": 643, "symmetry": "Au", "relative_intensity": 0, "raman_active": false, "kinetic_energy": "O 89%", "motion": "bends BO₃ groups"}, {"frequency_cm-1": 645, "symmetry": "Ag", "relative_intensity": null, "raman_active": true, "kinetic_energy": "O 92%", "motion": "bends BO₃ groups"}, {"frequency_cm-1": 649, "symmetry": "Au", "relative_intensity": 1, "raman_active": false, "kinetic_energy": "O 83%, B 16%", "motion": "bends BO₃ groups"}, {"frequency_cm-1": 657, "symmetry": "Ag", "relative_intensity": null, "raman_active": true, "kinetic_energy": "O 87%", "motion": "bends BO₃ groups"}, {"frequency_cm-1": 659, "symmetry": "Ag", "relative_intensity": null, "raman_active": true, "kinetic_energy": "O 88%", "motion": "bends BO₃ groups"}, {"frequency_cm-1": 664, "symmetry": "Au", "relative_intensity": 2, "raman_active": false, "kinetic_energy": "O 87%", "motion": "bends BO₃ groups"}, {"frequency_cm-1": 673, "symmetry": "Au", "relative_intensity": 0, "raman_active": false, "kinetic_energy": "O 91%", "motion": "bends BO₃ groups"}, {"frequency_cm-1": 675, "symmetry": "Au", "relative_intensity": 2, "raman_active": false, "kinetic_energy": "O 91%", "motion": "bends BO₃ groups"}, {"frequency_cm-1": 676, "symmetry": "Ag", "relative_intensity": null, "raman_active": true, "kinetic_energy": "O 92%", "motion": "bends BO₃ groups"}, {"frequency_cm-1": 678, "symmetry": "Ag", "relative_intensity": null, "raman_active": true, "kinetic_energy": "O 92%", "motion": "bends BO₃ groups"}, {"frequency_cm-1": 692, "symmetry": "Au", "relative_intensity": 11, "raman_active": false, "kinetic_energy": "B 50%, O 49%", "motion": "bends BO₃ groups"}, {"frequency_cm-1": 697, "symmetry": "Ag", "relative_intensity": null, "raman_active": true, "kinetic_energy": "O 64%, B 35%", "motion": "bends BO₃ groups"}, {"frequency_cm-1": 703, "symmetry": "Au", "relative_intensity": 3, "raman_active": false, "kinetic_energy": "O 71%, B 27%", "motion": "bends BO₃ groups"}, {"frequency_cm-1": 708, "symmetry": "Au", "relative_intensity": 5, "raman_active": false, "kinetic_energy": "B 53%, O 47%", "motion": "bends BO₃ groups"}, {"frequency_cm-1": 713, "symmetry": "Ag", "relative_intensity": null, "raman_active": true, "kinetic_energy": "O 55%, B 44%", "motion": "bends BO₃ groups"}, {"frequency_cm-1": 726, "symmetry": "Ag", "relative_intensity": null, "raman_active": true, "kinetic_energy": "B 65%, O 35%", "motion": "bends BO₃ groups"}, {"frequency_cm-1": 727, "symmetry": "Au", "relative_intensity": 2, "raman_active": false, "kinetic_energy": "B 68%, O 31%", "motion": "bends BO₃ groups"}, {"frequency_cm-1": 731, "symmetry": "Ag", "relative_intensity": null, "raman_active": true, "kinetic_energy": "B 64%, O 35%", "motion": "bends BO₃ groups"}, {"frequency_cm-1": 751, "symmetry": "Au", "relative_intensity": 0, "raman_active": false, "kinetic_energy": "B 67%, O 32%", "motion": "bends BO₃ groups"}, {"frequency_cm-1": 753, "symmetry": "Ag", "relative_intensity": null, "raman_active": true, "kinetic_energy": "B 65%, O 35%", "motion": "bends BO₃ groups"}, {"frequency_cm-1": 946, "symmetry": "Au", "relative_intensity": 0, "raman_active": false, "kinetic_energy": "O 99%", "motion": "stretches B–O symmetrically"}, {"frequency_cm-1": 952, "symmetry": "Ag", "relative_intensity": null, "raman_active": true, "kinetic_energy": "O 99%", "motion": "stretches B–O symmetrically"}, {"frequency_cm-1": 953, "symmetry": "Au", "relative_intensity": 0, "raman_active": false, "kinetic_energy": "O 99%", "motion": "stretches B–O symmetrically"}, {"frequency_cm-1": 957, "symmetry": "Ag", "relative_intensity": null, "raman_active": true, "kinetic_energy": "O 99%", "motion": "stretches B–O symmetrically"}, {"frequency_cm-1": 957, "symmetry": "Au", "relative_intensity": 0, "raman_active": false, "kinetic_energy": "O 99%", "motion": "stretches B–O symmetrically"}, {"frequency_cm-1": 959, "symmetry": "Ag", "relative_intensity": null, "raman_active": true, "kinetic_energy": "O 99%", "motion": "stretches B–O symmetrically"}, {"frequency_cm-1": 961, "symmetry": "Au", "relative_intensity": 0, "raman_active": false, "kinetic_energy": "O 99%", "motion": "stretches B–O symmetrically"}, {"frequency_cm-1": 964, "symmetry": "Ag", "relative_intensity": null, "raman_active": true, "kinetic_energy": "O 99%", "motion": "stretches B–O symmetrically"}, {"frequency_cm-1": 1237, "symmetry": "Au", "relative_intensity": 82, "raman_active": false, "kinetic_energy": "B 74%, O 26%", "motion": "stretches B–O antisymmetrically"}, {"frequency_cm-1": 1239, "symmetry": "Ag", "relative_intensity": null, "raman_active": true, "kinetic_energy": "B 74%, O 26%", "motion": "stretches B–O antisymmetrically"}, {"frequency_cm-1": 1246, "symmetry": "Ag", "relative_intensity": null, "raman_active": true, "kinetic_energy": "B 73%, O 27%", "motion": "stretches B–O antisymmetrically"}, {"frequency_cm-1": 1247, "symmetry": "Au", "relative_intensity": 100, "raman_active": false, "kinetic_energy": "B 74%, O 26%", "motion": "stretches B–O antisymmetrically"}, {"frequency_cm-1": 1252, "symmetry": "Ag", "relative_intensity": null, "raman_active": true, "kinetic_energy": "B 74%, O 26%", "motion": "stretches B–O antisymmetrically"}, {"frequency_cm-1": 1264, "symmetry": "Ag", "relative_intensity": null, "raman_active": true, "kinetic_energy": "B 73%, O 27%", "motion": "stretches B–O antisymmetrically"}, {"frequency_cm-1": 1268, "symmetry": "Au", "relative_intensity": 35, "raman_active": false, "kinetic_energy": "B 74%, O 26%", "motion": "stretches B–O antisymmetrically"}, {"frequency_cm-1": 1274, "symmetry": "Ag", "relative_intensity": null, "raman_active": true, "kinetic_energy": "B 73%, O 27%", "motion": "stretches B–O antisymmetrically"}, {"frequency_cm-1": 1275, "symmetry": "Au", "relative_intensity": 3, "raman_active": false, "kinetic_energy": "B 73%, O 27%", "motion": "stretches B–O antisymmetrically"}, {"frequency_cm-1": 1285, "symmetry": "Ag", "relative_intensity": null, "raman_active": true, "kinetic_energy": "B 73%, O 27%", "motion": "stretches B–O antisymmetrically"}, {"frequency_cm-1": 1296, "symmetry": "Au", "relative_intensity": 5, "raman_active": false, "kinetic_energy": "B 72%, O 28%", "motion": "stretches B–O antisymmetrically"}, {"frequency_cm-1": 1298, "symmetry": "Au", "relative_intensity": 8, "raman_active": false, "kinetic_energy": "B 73%, O 27%", "motion": "stretches B–O antisymmetrically"}, {"frequency_cm-1": 1304, "symmetry": "Ag", "relative_intensity": null, "raman_active": true, "kinetic_energy": "B 72%, O 28%", "motion": "stretches B–O antisymmetrically"}, {"frequency_cm-1": 1337, "symmetry": "Au", "relative_intensity": 10, "raman_active": false, "kinetic_energy": "B 71%, O 29%", "motion": "stretches B–O antisymmetrically"}, {"frequency_cm-1": 1360, "symmetry": "Ag", "relative_intensity": null, "raman_active": true, "kinetic_energy": "B 72%, O 28%", "motion": "stretches B–O antisymmetrically"}, {"frequency_cm-1": 1367, "symmetry": "Au", "relative_intensity": 3, "raman_active": false, "kinetic_energy": "B 71%, O 29%", "motion": "stretches B–O antisymmetrically"}]}, "structure": {"cell": {"a": 6.292, "b": 8.234, "c": 10.016, "alpha": 90.16, "beta": 90.25, "gamma": 73.27}, "sites": [["Zn", "2i", 0.0151, 0.2885, 0.4186], ["Zn", "2i", 0.1083, 0.0665, 0.1566], ["Zn", "2i", 0.2227, 0.1054, 0.6767], ["Zn", "2i", 0.2498, 0.4006, 0.076], ["Zn", "2i", 0.4389, 0.7171, 0.1782], ["Zn", "2i", 0.4806, 0.7221, 0.6605], ["B", "2i", 0.1572, 0.577, 0.326], ["B", "2i", 0.1829, 0.5867, 0.8247], ["B", "2i", 0.3391, 0.9006, 0.9164], ["B", "2i", 0.3354, 0.9324, 0.4131], ["O", "2i", 0.0031, 0.3081, 0.1156], ["O", "2i", 0.0257, 0.7162, 0.3915], ["O", "2i", 0.1691, 0.0088, 0.8442], ["O", "2i", 0.1813, 0.0631, 0.3497], ["O", "2i", 0.2199, 0.5932, 0.1966], ["O", "2i", 0.2288, 0.4225, 0.3894], ["O", "2i", 0.2401, 0.6161, 0.6965], ["O", "2i", 0.3053, 0.4478, 0.8945], ["O", "2i", 0.3296, 0.9042, 0.0535], ["O", "2i", 0.3273, 0.9138, 0.5495], ["O", "2i", 0.4903, 0.2136, 0.1488], ["O", "2i", 0.498, 0.1787, 0.6597]], "relaxed_in": "r²SCAN", "starting_structure": "a calculated one from the Materials Project"}, "ground_state": {"method": "r²SCAN", "program": "dft", "energy_above_hull_meV_per_atom": 25, "magnetic_order": "none"}, "notes_on_the_results": {"notes": ["The second strongest line, at 1237 cm⁻¹, is 82% as strong as the strongest, so a small error could make them change places.", "The Born charges, as means over directions and each element's atoms, are 2.10 for Zn, 2.12 for B and −1.76 for O. A line's dipole needn't follow from the mean Born charges, since their principal values run from 0.50 to 3.19 for B and from −2.82 to −0.86 for O."]}, "run_times": {"this_property": ["r²SCAN DFPT Γ-point phonons, permittivity and Born charges with their ground state (44 atoms, 24 k-points, further k-points of its own for the field's response): 3.9 min on 16 vCPUs (AMD EPYC)."]}}